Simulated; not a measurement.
{"formula": "Mg2Pd3Pt4", "space_group": "C2/m", "property": "optical response and colour of a metal", "method": {"name": "r²SCAN", "program": "dft", "known_error": "In our tests on 21 metals, its reflectance near 633 nm missed the measured one by 4 percentage points in the median, but by 19 to 28 in copper, TiN and AuAl₂, and in an earlier test by 38 in VN."}, "notes": ["The spectrum is that of independent particles, without local fields or spin–orbit coupling. The free electrons' damping isn't calculated, but taken as 0.1 eV. The transitions between bands are smeared by 0.1 eV, and their lifetimes, which would smooth peaks and dips, are left out.", "A reflectance is a flat surface's at normal incidence, and the colour is that of its mirror reflection in daylight. They and ε are means over polarisations. The film is free-standing and has that mean ε, and the sunlight is AM1.5G. The sphere is far smaller than the wavelength, and a value for a range is a mean over photon energy.", "The lowest plasmon is taken as the first energy at which ε₁ rises through zero with an ε₂ under 2, or under 5 if that zero is sharp."], "values": {"unscreened_plasma_energy_of_free_electrons_eV": 3.41, "least_unscreened_plasma_energy_over_polarisations_eV": 3.05, "polarisation_of_plasmon_and_onset": "in the direction in which the crystal conducts best", "lowest_plasmon_eV": null, "interband_onset_eV": null, "reflectance_percent": {"450 nm": 61, "550 nm": 64, "633 nm": 66, "650 nm": 66}, "permittivity_at_633_nm": {"ε1": -11, "ε2": 28}, "interband_ε2": {"0.5 eV": 88, "0.75 eV": 64, "1 eV": 51, "1.25 eV": 42, "1.5 eV": 37, "2 eV": 26, "3 eV": 13, "5 eV": 4.8}, "plasmonic_quality_−ε1/ε2_at_633_nm": 0.39, "colour_CIELAB": {"L*": 84, "a*": 0, "b*": 3, "C*": 3}, "sunlight_absorbed_by_an_opaque_piece_percent": 34, "daylight_through_a_10_nm_film_percent": 18, "width_of_hyperbolic_range_eV": 0.0, "absorption_of_a_small_sphere_in_water_um2_per_um3": {"400 to 700 nm": 14, "700 to 1350 nm": 3.6}, "mean_interband_ε2_from_800_to_2500_nm": 54}, "structure": {"cell": {"a": 8.832, "b": 3.948, "c": 8.329, "beta": 109.25}, "sites": [["Mg", "4i", 0.3361, 0, 0.7795], ["Pd", "2a", 0, 0, 0], ["Pd", "4i", 0.3334, 0, 0.4473], ["Pt", "4i", 0.0048, 0, 0.6681], ["Pt", "4i", 0.3322, 0, 0.1104]], "relaxed_in": "r²SCAN", "starting_structure": "a calculated one from the Alexandria database"}, "ground_state": {"method": "r²SCAN", "program": "dft", "energy_above_hull_meV_per_atom": 34, "magnetic_order": "none"}, "notes_on_the_results": {"notes": ["The free electrons' plasma energy is 3.41 eV (4.0 at 4° from c, 3.1 nearly perpendicular to the bc plane and 3.0 along b). The plasmon is given for light polarised in the direction in which the crystal conducts best. That polarisation's ε₁ first rises through zero at 7.29 eV, but with an ε₂ of 3.0 that is too damped to count as a plasmon. With such a loss a zero counts only if its width is under a fifth of its energy, and this one's width is 6.41 eV. That polarisation has no plasmon up to 24 eV.", "For light polarised in the direction in which the crystal conducts best, the ε₂ of the transitions between bands is already over 1 at 0.3 eV, the lowest energy that is looked at, so no onset is given.", "At 633 nm, by axis, ε is −14 + 31i at 34° from c, −14 + 31i along b and −4.5 + 21i at 15° from a. Depending on the polarisation, the reflectance runs from 59 to 69%, a contrast of 10 points.", "The absorption of a small sphere of it in water has no strong, clear peak between 0.5 and 5 eV, but rises to 101 μm² per μm³ by 5 eV. The sphere's plasmon needs ε₁ near −3.5 and a small ε₂.", "From 7.01 eV to 7.43 eV, ε₁ is negative for one polarisation and positive for another, and that is the widest of several such stretches. But to count as hyperbolic it has to be larger in size than ε₂ in both, and no such range is 0.05 eV wide. Within that stretch it comes nearest at 7.24 eV, where ε is −0.25 + 3.1i along b and 0.19 + 3.6i at 18° from a."]}, "run_times": {"this_property": ["r²SCAN single point with independent-particle optics (9 atoms, 480 k-points, 240-point k-mesh for the optics, 151 bands, k·p interpolation between the k-points): 3.1 min on 4 vCPUs (AMD EPYC)."]}}